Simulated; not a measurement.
{"formula": "PdAuF6", "space_group": "P-1", "property": "a calculation that gave no result", "of": {"calculation": "magnetocrystalline anisotropy", "settings": {"functional": "r2SCAN", "self-consistent": false}}, "method": {"name": "magnetocrystalline anisotropy, for the crystal as relaxed in r²SCAN", "program": "dft"}, "notes": ["The remaining notes are on the crystal's structure and ground state.", "With spin–orbit coupling a gap in r²SCAN is usually too narrow, so it needn't be nearer the real one than the gap without.", "r²SCAN can choose the wrong magnetic order, or give one to a crystal that really has none."], "caution": "The crystal's structure or ground state is in some doubt; see the notes after the results.", "structure": {"cell": {"a": 4.916, "b": 5.009, "c": 5.384, "alpha": 92.28, "beta": 109.15, "gamma": 116.63}, "sites": [["Pd", "1a", 0, 0, 0], ["Au", "1g", 0, 0.5, 0.5], ["F", "2i", 0.1441, 0.7547, 0.2236], ["F", "2i", 0.1897, 0.9282, 0.757], ["F", "2i", 0.4044, 0.3558, 0.2225]], "relaxed_in": "r²SCAN", "starting_structure": "a calculated one from the Open Quantum Materials Database"}, "ground_state": {"method": "r²SCAN", "program": "dft", "energy_above_hull_meV_per_atom": 53, "magnetic_order": "antiferromagnetic", "kind_of_order_is_decided_in_this_method": false}, "notes_on_the_results": {"notes": ["The anisotropy is not settled, since second variation couldn't be solved, and self-consistent runs alone aren't made for an order of so low a symmetry. The finest k-mesh has 80 points, with a smearing of 0.05 eV.", "The remaining notes are on the crystal's structure and ground state.", "The crystal's relaxation began in space group R-3 with 8 atoms in the primitive cell, and didn't keep that symmetry.", "Against the structure on which the magnetic orders were first compared, the lowest one's relaxation strains the crystal by up to 9.4% and shifts atoms by up to 0.27 Å.", "Without a U, the gap in r²SCAN of a compound with moments on an open d shell can be several times too narrow."]}, "run_times": {"this_calculation": ["r²SCAN single point with force-theorem magnetic anisotropy, stopped by an error (16 atoms, 80 k-points, spin-polarised): 44 s on 16 vCPUs (Intel Xeon).", "r²SCAN single point (16 atoms, 80 k-points, spin-polarised): 28 s on 16 vCPUs (Intel Xeon).", "pymatgen, Ewald sums of magnetic dipoles: 1 s on 4 vCPUs (AMD EPYC).", "Together these used 19 vCPU-minutes."]}}